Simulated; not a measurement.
{"formula": "Co2GeS4", "space_group": "Fd-3m", "property": "optical response and colour of a metal", "method": {"name": "r²SCAN", "program": "dft", "known_error": "In our tests on 21 metals, its reflectance near 633 nm missed the measured one by 4 percentage points in the median, but by 19 to 28 in copper, TiN and AuAl₂, and in an earlier test by 38 in VN."}, "notes": ["The spectrum is that of independent particles, without local fields or spin–orbit coupling. The free electrons' damping isn't calculated, but taken as 0.1 eV. The transitions between bands are smeared by 0.1 eV, and their lifetimes, which would smooth peaks and dips, are left out.", "A reflectance is a flat surface's at normal incidence, and the colour is that of its mirror reflection in daylight. They and ε are means over polarisations. The film is free-standing and has that mean ε, and the sunlight is AM1.5G. The sphere is far smaller than the wavelength, and a value for a range is a mean over photon energy. The dip is the lowest clear local minimum from 390 to 750 nm, and its place is only rough.", "These are the figures of the magnetic order that is given, and can change much with that order. The plasma energy and colour can be far off if the moments are false.", "The lowest plasmon is taken as the first energy at which ε₁ rises through zero with an ε₂ under 2, or under 5 if that zero is sharp. The strongest peak of energy loss can lie far higher. Over 8 eV ε₁ often grazes zero, so the plasmon can be many eV wide, and another zero could have counted. Its energy hasn't been tested against measurement.", "The remaining notes are on the crystal's structure and ground state.", "Without a U, r²SCAN can turn an insulating sulfide or selenide with moments into a metal, as r²SCAN did GaV₄S₈ in our tests, though most such metals had no gap in HSE06 either.", "r²SCAN can give a metal moments that are too large, or that the real one lacks, and can choose the wrong order."], "values": {"unscreened_plasma_energy_of_free_electrons_eV": 2.79, "lowest_plasmon_eV": 21.23, "interband_onset_eV": null, "reflectance_percent": {"450 nm": 31, "550 nm": 36, "633 nm": 41, "650 nm": 40}, "permittivity_at_633_nm": {"ε1": 5.0, "ε2": 12}, "dip_in_reflectance": {"wavelength_nm": 470, "reflectance_percent": 29}, "interband_ε2": {"0.5 eV": 38, "0.75 eV": 19, "1 eV": 11, "1.25 eV": 9.6, "1.5 eV": 9.4, "2 eV": 12, "3 eV": 7.2, "5 eV": 8.7}, "colour_CIELAB": {"L*": 67, "a*": 4, "b*": 8, "C*": 9}, "sunlight_absorbed_by_an_opaque_piece_percent": 59, "daylight_through_a_10_nm_film_percent": 42, "absorption_of_a_small_sphere_in_water_um2_per_um3": {"400 to 700 nm": 16, "700 to 1350 nm": 9.3}, "mean_interband_ε2_from_800_to_2500_nm": 15}, "structure": {"origin_choice": 2, "cell": {"a": 9.719}, "sites": [["Co", "16c", 0, 0, 0], ["Ge", "8b", 0.375, 0.375, 0.375], ["S", "32e", 0.2366, 0.2366, 0.2366]], "relaxed_in": "r²SCAN", "starting_structure": "a calculated one from the Open Quantum Materials Database"}, "ground_state": {"method": "r²SCAN", "program": "dft", "energy_above_hull_meV_per_atom": 93, "magnetic_order": "ferromagnetic"}, "notes_on_the_results": {"notes": ["The mean ε₁ first rises through zero at 1.10 eV, but with an ε₂ of 11 that is too damped to count as a plasmon. The lowest zero that is sharp, or has little loss, is the plasmon at 21.23 eV.", "Up to 8 eV, the mean ε₂ of the transitions between bands has local peaks of 12 at 2.0 eV and 9.4 at 3.6 eV. It is already over 1 at 0.3 eV, the lowest energy that is looked at, so no onset is given. A clear window, in which it stays under 1 just above the plasmon, is looked for only where the plasmon lies under 5 eV.", "Between 0.5 and 5 eV, a small sphere of it in water absorbs with its most prominent peak at 1.12 eV, where its cross-section for each volume is 10 μm² per μm³ and ε is 0.47 + 10i. By 5 eV that cross-section has risen further, to 46. The sphere's plasmon needs ε₁ near −3.5 and a small ε₂."]}, "run_times": {"this_property": ["r²SCAN single point with independent-particle optics (14 atoms, 7×7×7 k-mesh, 165 bands, k·p interpolation between the k-points, spin-polarised): 80 s on 4 vCPUs (AMD EPYC)."]}}